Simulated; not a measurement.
{"material": "amorphous La₀.₈Y₀.₂O₁.₀₉N₀.₂₇ on InAs", "family": "amorphous insulators on silicon, germanium and other cubic channels", "design": {"channel": "InAs", "host": "La", "guest": "Y", "share": 0.2, "nitrogen": 0.2}, "what": "one periodic stack of amorphous La₀.₈Y₀.₂O₁.₀₉N₀.₂₇ and InAs(001), with two interfaces", "formula": "In48La48Y12As40N18O75", "method": "A stack is periodic, with two abrupt interfaces on InAs(001), and has no native oxide, interlayer, hydrogen or fixed charge. Both of the channel's faces end in In. The insulator has just enough extra anions to take the electrons of the faces' cut bonds. The insulator was melted and quenched between the faces by the learned potential PET-MAD, with every mass set to 25 u, under restraints that keep the channel whole, its back bonds free of anions, the anions apart and the film unpolarised. Then r²SCAN relaxed it for up to about eight steps at one k-point, with the channel's inner planes held, and lined up the two sides by the potentials at their atoms. The insulator's edges are medians over 6 cells of the glass alone, which PET-MAD quenched and r²SCAN relaxed. They are from PBE0 with 1/ε∞ of exact exchange, in one snapshot of PET-MAD's zero-point and 300 K vibrations. The channel's edges are HSE06's at r²SCAN's lattice, with the valence edge raised as spin–orbit coupling raises r²SCAN's. The code is our DFT code, but for the channel's lattice and spin–orbit shift and the glass's ε∞, which are VASP's.", "check_against_measurements": {"summary": "This method failed its check, against internal photoemission from one group on 12 channels and photoemission from seven groups on silicon. Between channels, a change in the insulator's conduction edge over the channel's valence edge was 0.68 eV off (root mean square), where 0.5 was allowed and predicting no change gives 0.70. A change of insulator was 0.69 eV off for electrons, against 0.64, and 0.87 for holes, against 0.92. Without silica, both were about twice as far off as predicting no change. Against internal photoemission, the conduction edges of insulators other than silica lay 0.5 eV too low on silicon, on average, and 0.5 eV too high on germanium. Barriers for holes were 0.7 eV too high on average, and Al₂O₃'s and HfO₂'s on silicon 0.9 to 2.3 eV too high. Nine of the alloy channels weren't compared, SiGe among them. The channel's gap, which the barrier for electrons subtracts, is unchecked, as are the density, the permittivity and the bonds.", "properties": {}}, "caveats": ["The potential feels no long-range field, and it sets where the ions near the interface end up, and so the interface's dipole. Melting eight pairs again in r²SCAN moved their mean barriers by up to 0.7 eV, and the standard errors leave that out.", "A stack has a gap if r²SCAN gives it over 0.3 eV at its one k-point. The others are averaged in, and the mean is unsound if they are the majority.", "By our own rule, a cell is partly crystallised if its cations' strongest Bragg peak is over half a perfect crystal's. Glassy ones have 0.15 to 0.4 of it, and some lie between.", "The hybrid's gaps of these glasses can miss those of real films by about 2 eV either way. Silica's is 9.9 eV against a measured 8.9 (Afanas'ev and Stesmans, 2000)."], "this_stack": {"electron_barrier_ev": 2.356, "hole_barrier_ev": 0.692, "r2scan_gap_at_one_k_point_ev": 0.502}, "mean_of_all_stacks": {"electron_barrier_ev": 2.286, "hole_barrier_ev": 0.764, "percent_with_a_gap": 70.0}, "partly_crystallised": false, "strongest_bragg_peak_of_the_cations": 0.42, "mean_atom_of_the_channel_faces": {"bonds_to_insulator_anions": 1.812, "bonds_to_insulator_cations": 0.062, "bonds_along_the_face": 0.125, "share_with_under_four_bonds": 0.125}, "largest_force_left_ev_angstrom": 0.298, "quench_ps": 13.8, "structure_from_learned_potential": {"lattice_angstrom": [[12.219, 0.0, 0.0], [0.0, 12.219, 0.0], [0.0, 0.0, 35.868]], "sites_fractional": [["In", 0.0767, 0.0348, 0.4268], ["In", 0.2951, 0.2819, 0.4279], ["In", 0.9855, 0.5009, 0.4274], ["In", 0.3023, 0.7955, 0.4332], ["In", 0.5091, 0.0171, 0.4258], ["In", 0.8018, 0.292, 0.416], ["In", 0.5011, 0.4852, 0.4294], ["In", 0.7082, 0.7147, 0.4395], ["As", 0.1341, 0.3846, 0.3886], ["As", 0.3843, 0.1363, 0.3832], ["As", 0.1463, 0.8731, 0.3861], ["As", 0.3875, 0.6348, 0.3896], ["As", 0.6328, 0.3772, 0.3828], ["As", 0.894, 0.1135, 0.3913], ["As", 0.6315, 0.8727, 0.3889], ["As", 0.8681, 0.639, 0.3879], ["In", 0.0087, 0.2556, 0.3425], ["In", 0.2567, 0.005, 0.3398], ["In", 0.0001, 0.7504, 0.3413], ["In", 0.2548, 0.5091, 0.3428], ["In", 0.5078, 0.2551, 0.3388], ["In", 0.7516, 0.9972, 0.3422], ["In", 0.5052, 0.7557, 0.3416], ["In", 0.7571, 0.5092, 0.3403], ["As", 0.125, 0.125, 0.2981], ["As", 0.375, 0.375, 0.2981], ["As", 0.125, 0.625, 0.2981], ["As", 0.375, 0.875, 0.2981], ["As", 0.625, 0.125, 0.2981], ["As", 0.875, 0.375, 0.2981], ["As", 0.625, 0.625, 0.2981], ["As", 0.875, 0.875, 0.2981], ["In", 0.0, 0.0, 0.2555], ["In", 0.25, 0.25, 0.2555], ["In", 0.0, 0.5, 0.2555], ["In", 0.25, 0.75, 0.2555], ["In", 0.5, 0.0, 0.2555], ["In", 0.75, 0.25, 0.2555], ["In", 0.5, 0.5, 0.2555], ["In", 0.75, 0.75, 0.2555], ["As", 0.125, 0.375, 0.2129], ["As", 0.375, 0.125, 0.2129], ["As", 0.125, 0.875, 0.2129], ["As", 0.375, 0.625, 0.2129], ["As", 0.625, 0.375, 0.2129], ["As", 0.875, 0.125, 0.2129], ["As", 0.625, 0.875, 0.2129], ["As", 0.875, 0.625, 0.2129], ["In", 0.0, 0.25, 0.1703], ["In", 0.25, 0.0, 0.1703], ["In", 0.0, 0.75, 0.1703], ["In", 0.25, 0.5, 0.1703], ["In", 0.5, 0.25, 0.1703], ["In", 0.75, 0.0, 0.1703], ["In", 0.5, 0.75, 0.1703], ["In", 0.75, 0.5, 0.1703], ["As", 0.125, 0.125, 0.1277], ["As", 0.375, 0.375, 0.1277], ["As", 0.125, 0.625, 0.1277], ["As", 0.375, 0.875, 0.1277], ["As", 0.625, 0.125, 0.1277], ["As", 0.875, 0.375, 0.1277], ["As", 0.625, 0.625, 0.1277], ["As", 0.875, 0.875, 0.1277], ["In", 0.9996, 0.9999, 0.0861], ["In", 0.2536, 0.2487, 0.0817], ["In", 0.0079, 0.4901, 0.0829], ["In", 0.2462, 0.7569, 0.087], ["In", 0.5001, 0.9991, 0.0826], ["In", 0.754, 0.2485, 0.0864], ["In", 0.5025, 0.4944, 0.087], ["In", 0.7578, 0.7453, 0.0845], ["As", 0.1402, 0.3771, 0.0344], ["As", 0.3688, 0.1127, 0.0359], ["As", 0.1197, 0.8739, 0.0433], ["As", 0.3806, 0.6318, 0.0478], ["As", 0.6207, 0.3632, 0.0442], ["As", 0.9006, 0.1476, 0.0437], ["As", 0.6453, 0.8853, 0.0397], ["As", 0.8732, 0.6092, 0.0414], ["In", 0.0646, 0.2047, 0.9919], ["In", 0.2111, 0.0087, 0.9933], ["In", 0.0118, 0.7301, 0.0024], ["In", 0.241, 0.5507, 0.9991], ["In", 0.5155, 0.2293, 0.9986], ["In", 0.7717, 0.0357, 0.0025], ["In", 0.5485, 0.7119, 0.0124], ["In", 0.7358, 0.4872, 0.0002], ["La", 0.2237, 0.725, 0.9236], ["La", 0.8035, 0.8629, 0.795], ["O", 0.1802, 0.1596, 0.4527], ["O", 0.2024, 0.7857, 0.7456], ["N", 0.0937, 0.4772, 0.8819], ["O", 0.6355, 0.1223, 0.978], ["N", 0.9, 0.605, 0.8107], ["La", 0.8401, 0.2185, 0.8162], ["O", 0.585, 0.0773, 0.4756], ["Y", 0.585, 0.5615, 0.6703], ["Y", 0.2695, 0.7566, 0.544], ["O", 0.6085, 0.8937, 0.8207], ["La", 0.775, 0.0299, 0.4878], ["O", 0.6938, 0.1606, 0.7785], ["O", 0.3827, 0.9319, 0.4623], ["La", 0.296, 0.1511, 0.7949], ["La", 0.009, 0.9411, 0.9253], ["N", 0.7363, 0.7683, 0.5962], ["O", 0.8809, 0.3117, 0.7511], ["La", 0.3214, 0.9968, 0.5996], ["La", 0.0748, 0.7796, 0.6248], ["La", 0.0216, 0.011, 0.5509], ["O", 0.5033, 0.4715, 0.7122], ["O", 0.7215, 0.0132, 0.6667], ["O", 0.0018, 0.2692, 0.941], ["La", 0.5483, 0.1918, 0.5413], ["La", 0.0381, 0.2643, 0.488], ["O", 0.4225, 0.3205, 0.5615], ["O", 0.8898, 0.8996, 0.5166], ["O", 0.9104, 0.813, 0.9646], ["O", 0.236, 0.7285, 0.4823], ["La", 0.6008, 0.0964, 0.8383], ["La", 0.8212, 0.5068, 0.763], ["La", 0.7683, 0.4844, 0.4963], ["N", 0.663, 0.2281, 0.701], ["Y", 0.0574, 0.2716, 0.7524], ["O", 0.0659, 0.792, 0.8892], ["O", 0.1664, 0.0868, 0.7507], ["La", 0.3121, 0.4216, 0.7281], ["O", 0.0894, 0.0623, 0.8823], ["La", 0.6286, 0.8509, 0.6865], ["O", 0.6632, 0.8497, 0.9134], ["Y", 0.5302, 0.9418, 0.7641], ["O", 0.1665, 0.1183, 0.6076], ["O", 0.2088, 0.9307, 0.5492], ["La", 0.0095, 0.1154, 0.6446], ["O", 0.671, 0.9818, 0.5405], ["La", 0.0529, 0.0121, 0.8181], ["N", 0.8914, 0.3763, 0.4557], ["O", 0.8851, 0.6045, 0.902], ["N", 0.7229, 0.7502, 0.6355], ["O", 0.6254, 0.5707, 0.4589], ["O", 0.5326, 0.281, 0.8431], ["O", 0.2027, 0.9509, 0.6768], ["La", 0.3143, 0.5674, 0.6211], ["La", 0.3013, 0.7814, 0.8069], ["O", 0.2765, 0.7534, 0.6096], ["O", 0.3158, 0.574, 0.5465], ["N", 0.1495, 0.4323, 0.766], ["La", 0.5304, 0.7624, 0.6032], ["La", 0.4197, 0.2568, 0.8935], ["O", 0.9247, 0.2971, 0.6369], ["O", 0.3807, 0.139, 0.6369], ["N", 0.1078, 0.6208, 0.9706], ["La", 0.7888, 0.5721, 0.5975], ["O", 0.4444, 0.8107, 0.5475], ["O", 0.6484, 0.8369, 0.4795], ["O", 0.856, 0.0225, 0.8232], ["O", 0.9792, 0.9272, 0.6108], ["Y", 0.0678, 0.9258, 0.7232], ["O", 0.2306, 0.5419, 0.6777], ["O", 0.3697, 0.2369, 0.7355], ["Y", 0.0263, 0.6398, 0.857], ["O", 0.8372, 0.6744, 0.4837], ["O", 0.0903, 0.9587, 0.4797], ["La", 0.2399, 0.4636, 0.8279], ["La", 0.0867, 0.6277, 0.7589], ["La", 0.4994, 0.5124, 0.9358], ["O", 0.5063, 0.5514, 0.6099], ["La", 0.5607, 0.2824, 0.756], ["O", 0.7131, 0.1469, 0.8891], ["O", 0.1448, 0.1553, 0.5297], ["N", 0.1719, 0.6451, 0.8159], ["N", 0.4791, 0.0595, 0.8926], ["La", 0.0777, 0.2646, 0.8744], ["O", 0.6215, 0.5811, 0.8848], ["O", 0.1332, 0.2716, 0.6912], ["O", 0.3515, 0.807, 0.8771], ["O", 0.6605, 0.1721, 0.5955], ["O", 0.3978, 0.0631, 0.5387], ["Y", 0.821, 0.2406, 0.9276], ["O", 0.9499, 0.0677, 0.706], ["La", 0.8665, 0.6689, 0.6801], ["La", 0.8199, 0.2678, 0.574], ["N", 0.7039, 0.9218, 0.7435], ["N", 0.2021, 0.9115, 0.9448], ["O", 0.9419, 0.5139, 0.7056], ["Y", 0.5141, 0.9283, 0.5092], ["O", 0.1455, 0.3862, 0.5229], ["O", 0.7384, 0.4857, 0.6522], ["O", 0.0597, 0.569, 0.4758], ["La", 0.0701, 0.4408, 0.6605], ["O", 0.4005, 0.4492, 0.8824], ["La", 0.5404, 0.7747, 0.8666], ["O", 0.8939, 0.1102, 0.5914], ["Y", 0.2493, 0.0371, 0.4989], ["O", 0.6943, 0.6395, 0.7176], ["La", 0.7684, 0.7163, 0.9382], ["O", 0.4696, 0.0926, 0.7891], ["O", 0.8904, 0.1623, 0.5151], ["O", 0.9843, 0.8779, 0.7749], ["O", 0.4652, 0.9641, 0.7051], ["O", 0.3498, 0.6034, 0.9553], ["O", 0.8837, 0.4513, 0.5528], ["N", 0.6365, 0.6156, 0.9762], ["O", 0.8344, 0.054, 0.9483], ["O", 0.5391, 0.9385, 0.6233], ["N", 0.6733, 0.4644, 0.7995], ["O", 0.1763, 0.4351, 0.604], ["La", 0.0567, 0.5299, 0.5601], ["Y", 0.6393, 0.027, 0.9252], ["La", 0.784, 0.5, 0.8594], ["La", 0.2703, 0.1318, 0.6922], ["O", 0.0107, 0.7827, 0.6888], ["La", 0.5645, 0.1281, 0.6527], ["Y", 0.5163, 0.466, 0.8365], ["O", 0.6708, 0.5901, 0.5442], ["O", 0.4757, 0.6577, 0.8226], ["O", 0.0836, 0.7164, 0.547], ["La", 0.531, 0.6052, 0.7628], ["La", 0.0252, 0.7607, 0.4861], ["Y", 0.7718, 0.0828, 0.7234], ["La", 0.7585, 0.9728, 0.6039], ["La", 0.3352, 0.817, 0.6995], ["O", 0.48, 0.714, 0.669], ["O", 0.4399, 0.7848, 0.7557], ["La", 0.5065, 0.4855, 0.546], ["O", 0.2537, 0.9734, 0.8228], ["O", 0.8695, 0.3221, 0.8739], ["N", 0.3794, 0.4006, 0.4611], ["La", 0.9967, 0.4789, 0.9381], ["N", 0.9757, 0.6051, 0.6216], ["O", 0.8015, 0.4065, 0.9539], ["O", 0.6547, 0.3498, 0.532], ["La", 0.8081, 0.3416, 0.6856], ["La", 0.237, 0.2747, 0.5714], ["N", 0.0309, 0.2039, 0.8116], ["La", 0.2443, 0.5223, 0.4854], ["O", 0.4831, 0.3272, 0.9528], ["La", 0.7453, 0.7726, 0.5305], ["La", 0.2935, 0.9889, 0.8874], ["N", 0.4046, 0.4567, 0.7865], ["O", 0.2637, 0.2403, 0.855]]}, "structure_after_r2scan": {"lattice_angstrom": [[12.219, 0.0, 0.0], [0.0, 12.219, 0.0], [0.0, 0.0, 35.868]], "sites_fractional": [["In", 0.0626, 0.0291, 0.4253], ["In", 0.2762, 0.2776, 0.425], ["In", 0.9662, 0.4985, 0.4266], ["In", 0.2849, 0.7897, 0.4328], ["In", 0.4952, 0.0106, 0.4242], ["In", 0.7894, 0.2857, 0.416], ["In", 0.4858, 0.4813, 0.4276], ["In", 0.6958, 0.706, 0.4406], ["As", 0.1205, 0.386, 0.3865], ["As", 0.3758, 0.135, 0.3818], ["As", 0.1391, 0.8716, 0.3837], ["As", 0.3795, 0.636, 0.3882], ["As", 0.6238, 0.3747, 0.382], ["As", 0.8868, 0.1139, 0.3878], ["As", 0.6264, 0.8701, 0.3889], ["As", 0.8565, 0.6407, 0.387], ["In", 0.0053, 0.2534, 0.342], ["In", 0.2535, 0.0022, 0.3398], ["In", 0.9968, 0.748, 0.342], ["In", 0.2515, 0.5074, 0.3434], ["In", 0.5037, 0.2512, 0.3387], ["In", 0.7471, 0.9935, 0.3425], ["In", 0.5029, 0.7539, 0.3419], ["In", 0.7525, 0.5058, 0.3409], ["As", 0.125, 0.125, 0.2981], ["As", 0.375, 0.375, 0.2981], ["As", 0.125, 0.625, 0.2981], ["As", 0.375, 0.875, 0.2981], ["As", 0.625, 0.125, 0.2981], ["As", 0.875, 0.375, 0.2981], ["As", 0.625, 0.625, 0.2981], ["As", 0.875, 0.875, 0.2981], ["In", 0.0, 0.0, 0.2555], ["In", 0.25, 0.25, 0.2555], ["In", 0.0, 0.5, 0.2555], ["In", 0.25, 0.75, 0.2555], ["In", 0.5, 0.0, 0.2555], ["In", 0.75, 0.25, 0.2555], ["In", 0.5, 0.5, 0.2555], ["In", 0.75, 0.75, 0.2555], ["As", 0.125, 0.375, 0.2129], ["As", 0.375, 0.125, 0.2129], ["As", 0.125, 0.875, 0.2129], ["As", 0.375, 0.625, 0.2129], ["As", 0.625, 0.375, 0.2129], ["As", 0.875, 0.125, 0.2129], ["As", 0.625, 0.875, 0.2129], ["As", 0.875, 0.625, 0.2129], ["In", 0.0, 0.25, 0.1703], ["In", 0.25, 0.0, 0.1703], ["In", 0.0, 0.75, 0.1703], ["In", 0.25, 0.5, 0.1703], ["In", 0.5, 0.25, 0.1703], ["In", 0.75, 0.0, 0.1703], ["In", 0.5, 0.75, 0.1703], ["In", 0.75, 0.5, 0.1703], ["As", 0.125, 0.125, 0.1277], ["As", 0.375, 0.375, 0.1277], ["As", 0.125, 0.625, 0.1277], ["As", 0.375, 0.875, 0.1277], ["As", 0.625, 0.125, 0.1277], ["As", 0.875, 0.375, 0.1277], ["As", 0.625, 0.625, 0.1277], ["As", 0.875, 0.875, 0.1277], ["In", 0.9977, 0.0014, 0.0848], ["In", 0.2516, 0.2494, 0.0806], ["In", 0.0054, 0.4911, 0.0818], ["In", 0.2452, 0.7572, 0.0862], ["In", 0.498, 0.0001, 0.0818], ["In", 0.7522, 0.2496, 0.0852], ["In", 0.4992, 0.4966, 0.0861], ["In", 0.7552, 0.7467, 0.0837], ["As", 0.1354, 0.3776, 0.0338], ["As", 0.3612, 0.1083, 0.0356], ["As", 0.1148, 0.8707, 0.0425], ["As", 0.372, 0.6281, 0.0459], ["As", 0.6146, 0.3625, 0.0436], ["As", 0.8962, 0.1476, 0.0421], ["As", 0.6404, 0.8835, 0.0389], ["As", 0.864, 0.6049, 0.0412], ["In", 0.0582, 0.205, 0.9896], ["In", 0.2012, 0.0047, 0.9911], ["In", 0.9998, 0.7279, 0.0019], ["In", 0.2271, 0.5539, 0.9962], ["In", 0.5055, 0.2289, 0.9985], ["In", 0.7639, 0.0356, 0.0009], ["In", 0.5399, 0.7101, 0.0116], ["In", 0.724, 0.4861, 0.9974], ["La", 0.2028, 0.724, 0.92], ["La", 0.7798, 0.8503, 0.7947], ["O", 0.1652, 0.1541, 0.4493], ["O", 0.181, 0.7952, 0.7418], ["N", 0.0688, 0.4864, 0.8774], ["O", 0.6238, 0.1196, 0.9788], ["N", 0.8432, 0.6245, 0.8157], ["La", 0.8215, 0.2172, 0.8149], ["O", 0.5693, 0.0709, 0.4727], ["Y", 0.566, 0.5629, 0.665], ["Y", 0.2503, 0.7499, 0.5439], ["O", 0.5861, 0.8832, 0.8187], ["La", 0.7596, 0.0179, 0.4864], ["O", 0.6753, 0.1448, 0.7783], ["O", 0.369, 0.9257, 0.4582], ["La", 0.2747, 0.1401, 0.7948], ["La", 0.9894, 0.9412, 0.9253], ["N", 0.7039, 0.768, 0.5967], ["O", 0.8623, 0.3115, 0.7522], ["La", 0.2946, 0.9903, 0.6009], ["La", 0.05, 0.7865, 0.6239], ["La", 0.0025, 0.0215, 0.551], ["O", 0.463, 0.4871, 0.7043], ["O", 0.6866, 0.0063, 0.6642], ["O", 0.9889, 0.2699, 0.9398], ["La", 0.5282, 0.1825, 0.5417], ["La", 0.0259, 0.2599, 0.4874], ["O", 0.3999, 0.312, 0.5579], ["O", 0.8726, 0.8884, 0.5163], ["O", 0.8951, 0.8145, 0.9663], ["O", 0.2233, 0.723, 0.4816], ["La", 0.5896, 0.0777, 0.8378], ["La", 0.8002, 0.5128, 0.7662], ["La", 0.7473, 0.4726, 0.4993], ["N", 0.637, 0.2201, 0.7014], ["Y", 0.0353, 0.2613, 0.7511], ["O", 0.0429, 0.7983, 0.8842], ["O", 0.1427, 0.083, 0.7472], ["La", 0.294, 0.4115, 0.7263], ["O", 0.0593, 0.0615, 0.8819], ["La", 0.5941, 0.849, 0.6845], ["O", 0.6453, 0.8506, 0.9116], ["Y", 0.5087, 0.9334, 0.7633], ["O", 0.1268, 0.1148, 0.6034], ["O", 0.1852, 0.9243, 0.5476], ["La", 0.9831, 0.1253, 0.646], ["O", 0.651, 0.975, 0.5391], ["La", 0.0243, 0.0009, 0.8193], ["N", 0.8754, 0.3737, 0.4548], ["O", 0.8644, 0.6072, 0.9017], ["N", 0.6892, 0.7375, 0.6352], ["O", 0.6113, 0.5623, 0.4565], ["O", 0.5091, 0.2714, 0.8344], ["O", 0.1793, 0.9536, 0.671], ["La", 0.2893, 0.5731, 0.6288], ["La", 0.2775, 0.7759, 0.8048], ["O", 0.2537, 0.754, 0.6089], ["O", 0.2942, 0.5691, 0.5468], ["N", 0.1264, 0.4237, 0.7617], ["La", 0.5003, 0.7608, 0.601], ["La", 0.4154, 0.2477, 0.8905], ["O", 0.8896, 0.2997, 0.6447], ["O", 0.3461, 0.1481, 0.6316], ["N", 0.092, 0.6208, 0.9681], ["La", 0.7719, 0.5779, 0.5977], ["O", 0.4261, 0.7969, 0.5423], ["O", 0.6322, 0.8297, 0.4776], ["O", 0.8279, 0.0158, 0.8242], ["O", 0.941, 0.9287, 0.6089], ["Y", 0.0465, 0.9287, 0.7229], ["O", 0.1918, 0.5582, 0.6848], ["O", 0.3482, 0.2272, 0.7354], ["Y", 0.9972, 0.6478, 0.8523], ["O", 0.8181, 0.6655, 0.4837], ["O", 0.0785, 0.9461, 0.4755], ["La", 0.2026, 0.4666, 0.8223], ["La", 0.0845, 0.6239, 0.7457], ["La", 0.4811, 0.506, 0.9349], ["O", 0.4721, 0.5484, 0.6093], ["La", 0.5362, 0.2712, 0.764], ["O", 0.6826, 0.1519, 0.8906], ["O", 0.1366, 0.1525, 0.5272], ["N", 0.1431, 0.6424, 0.8088], ["N", 0.4618, 0.048, 0.891], ["La", 0.0634, 0.2537, 0.8734], ["O", 0.5946, 0.5782, 0.8829], ["O", 0.1033, 0.2612, 0.6877], ["O", 0.3281, 0.8022, 0.8737], ["O", 0.6294, 0.1625, 0.5977], ["O", 0.3825, 0.0508, 0.535], ["Y", 0.804, 0.2375, 0.926], ["O", 0.9218, 0.0629, 0.7048], ["La", 0.8416, 0.6838, 0.6827], ["La", 0.7782, 0.2854, 0.588], ["N", 0.6798, 0.9047, 0.7404], ["N", 0.1859, 0.9103, 0.9426], ["O", 0.9239, 0.5365, 0.7091], ["Y", 0.4951, 0.9221, 0.5074], ["O", 0.126, 0.3838, 0.5249], ["O", 0.7015, 0.4599, 0.6421], ["O", 0.0487, 0.5671, 0.4711], ["La", 0.0382, 0.4422, 0.6639], ["O", 0.3898, 0.4368, 0.882], ["La", 0.5176, 0.768, 0.866], ["O", 0.8679, 0.1271, 0.5887], ["Y", 0.2323, 0.0292, 0.4983], ["O", 0.6744, 0.6171, 0.715], ["La", 0.7538, 0.7224, 0.938], ["O", 0.4488, 0.08, 0.7901], ["O", 0.8953, 0.1356, 0.5048], ["O", 0.9561, 0.8786, 0.7723], ["O", 0.4395, 0.9711, 0.7039], ["O", 0.3328, 0.6044, 0.9519], ["O", 0.864, 0.4449, 0.5542], ["N", 0.6234, 0.6135, 0.9742], ["O", 0.8208, 0.054, 0.9463], ["O", 0.4778, 0.9342, 0.622], ["N", 0.6456, 0.4516, 0.7948], ["O", 0.1576, 0.4314, 0.6096], ["La", 0.0405, 0.5216, 0.5639], ["Y", 0.6152, 0.0251, 0.926], ["La", 0.7583, 0.5011, 0.8613], ["La", 0.2468, 0.1296, 0.6914], ["O", 0.9935, 0.7869, 0.6871], ["La", 0.5304, 0.1255, 0.6551], ["Y", 0.4896, 0.4687, 0.8334], ["O", 0.65, 0.5837, 0.5435], ["O", 0.452, 0.6532, 0.8199], ["O", 0.0665, 0.7041, 0.5461], ["La", 0.5053, 0.6004, 0.758], ["La", 0.0072, 0.7567, 0.4879], ["Y", 0.7455, 0.0723, 0.7224], ["La", 0.7424, 0.9751, 0.6028], ["La", 0.3112, 0.8215, 0.6964], ["O", 0.4461, 0.7083, 0.6659], ["O", 0.4182, 0.7814, 0.7515], ["La", 0.4814, 0.4809, 0.5495], ["O", 0.2267, 0.9653, 0.8201], ["O", 0.8538, 0.3151, 0.8726], ["N", 0.3578, 0.4004, 0.4564], ["La", 0.9808, 0.4795, 0.9337], ["N", 0.9565, 0.6059, 0.623], ["O", 0.7819, 0.4042, 0.9505], ["O", 0.6368, 0.3421, 0.5348], ["La", 0.765, 0.3482, 0.6922], ["La", 0.2198, 0.2684, 0.5746], ["N", 0.0138, 0.1963, 0.8112], ["La", 0.226, 0.5162, 0.487], ["O", 0.4704, 0.3193, 0.9515], ["La", 0.7227, 0.7673, 0.5309], ["La", 0.2734, 0.99, 0.8847], ["N", 0.3792, 0.4547, 0.7823], ["O", 0.2501, 0.2012, 0.8599]]}, "definitions": "The barrier for holes is the channel's valence edge less the insulator's, and that for electrons is the insulator's conduction edge less the channel's. By our own rule, the glass's valence edge passes over one filled level for every 20 anions, which in oxides usually puts it 0.2 to 0.7 eV under the highest, and with nitrogen can put it further. Its conduction edge passes over up to as many empty levels that are spread over fewer than ten atoms.", "run_times": ["r²SCAN and HSE06 on the channel's crystal in our DFT code (8 atoms): 52 s on 16 vCPUs (AMD EPYC).", "melt, quench and vibrations of the glass with PET-MAD, 6 runs (92 atoms): 670 to 2,050 s each on 4 vCPUs (AMD EPYC, Intel Xeon).", "r²SCAN relaxation of the glass in our DFT code, 6 runs (92 atoms): 387 to 1,083 s each on 16 vCPUs (AMD EPYC, Intel Xeon).", "levels of the glass in our DFT code, once with HSE06 and twice with dielectric-dependent PBE0, 6 runs (92 atoms): 293 to 588 s each on 16 vCPUs (AMD EPYC, Intel Xeon).", "melt and quench of the insulator on the channel with PET-MAD, 10 runs (241 atoms): 546 to 1,557 s each on 16 vCPUs (AMD EPYC, Intel Xeon).", "r²SCAN relaxation of the stack in our DFT code, 10 runs (241 atoms): 562 to 1,606 s each on 16 vCPUs (AMD EPYC, Intel Xeon)."]}